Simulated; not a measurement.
{"material": "amorphous Sn₂₉In₂₈Zr₂₅Ga₁₈ oxide", "nominal_atomic_percent": {"Ga": 6.5, "In": 10.11, "O": 63.9, "Sn": 10.47, "Zr": 9.03}, "how_its_cells_were_made": "The learned potential PET-MAD-S 1.6 cooled 6 melts of about 99 atoms (starting temperature 3700 to 4200 K) at 82 to 260 K/ps, with its pressure corrected to DFT's, to 45% of their starting temperature, and then to 300 K in a few ps. VASP, in r²SCAN+rVV10 without spin, then relaxed each glass's atoms and volume at 0 K. Springs kept the hot anions from pairing. So fast a quench leaves more disorder than a real glass has, and the composition may really crystallise or unmix.", "cell": "Number 5 of 6. One cell's values scatter about the glass's.", "atoms_in_the_cell": {"Ga": 6, "In": 10, "O": 62, "Sn": 10, "Zr": 9}, "structure": {"method": "A learned potential's quench, last relaxed in r²SCAN+rVV10 by our DFT code.", "cubic_cell_side_angstrom": 10.659, "positions_angstrom": {"Ga": [[0.13, 0.47, 8.86], [10.3, 9.52, 6.16], [8.46, 8.48, 8.33], [7.0, 0.17, 0.04], [2.38, 7.98, 0.83], [0.25, 4.53, 0.22]], "In": [[3.49, 4.9, 0.72], [8.4, 5.98, 2.19], [5.3, 2.79, 9.63], [8.77, 2.55, 0.04], [7.64, 1.21, 7.69], [0.97, 7.55, 8.75], [0.3, 4.6, 3.29], [8.85, 0.28, 3.13], [5.08, 3.64, 6.25], [2.83, 1.21, 6.83]], "O": [[1.61, 1.84, 4.2], [2.29, 9.97, 5.12], [0.62, 7.74, 0.32], [5.32, 8.04, 9.64], [10.34, 0.1, 4.71], [0.26, 2.75, 0.83], [8.55, 7.9, 1.38], [9.17, 8.02, 5.29], [0.77, 8.06, 6.59], [2.65, 1.19, 2.16], [7.28, 3.11, 8.93], [3.7, 0.25, 10.61], [1.64, 3.05, 6.55], [6.3, 6.57, 1.96], [5.81, 7.44, 4.69], [2.77, 8.31, 9.66], [10.39, 5.57, 1.59], [10.54, 9.87, 2.34], [6.45, 1.99, 6.19], [8.6, 0.44, 1.03], [3.79, 4.74, 4.73], [9.59, 4.28, 9.65], [2.64, 9.32, 2.07], [6.97, 7.68, 7.42], [8.01, 3.97, 1.54], [4.8, 5.0, 9.75], [0.61, 0.38, 7.06], [9.47, 6.86, 8.16], [4.08, 1.93, 5.23], [8.97, 2.28, 6.35], [1.23, 5.71, 7.55], [7.9, 9.17, 9.99], [4.79, 4.26, 2.33], [3.26, 7.32, 4.4], [0.79, 0.07, 10.57], [8.98, 5.43, 4.07], [7.54, 1.89, 3.65], [3.52, 6.75, 1.66], [3.99, 2.6, 7.99], [3.52, 2.88, 0.19], [10.24, 9.23, 8.96], [7.38, 9.99, 4.16], [7.19, 6.29, 9.72], [3.44, 10.05, 7.46], [8.99, 4.84, 6.57], [6.48, 1.98, 0.59], [6.41, 4.16, 4.33], [5.94, 9.66, 1.11], [4.63, 10.03, 3.79], [1.48, 2.08, 8.99], [5.04, 1.67, 2.85], [9.12, 1.15, 9.16], [8.52, 9.87, 6.96], [9.95, 2.98, 4.09], [0.89, 5.73, 4.92], [3.93, 7.45, 6.99], [3.7, 5.0, 7.35], [5.71, 9.91, 6.12], [2.15, 4.14, 2.47], [1.82, 4.98, 10.02], [6.02, 0.38, 9.08], [6.35, 5.0, 7.29]], "Sn": [[6.45, 3.09, 2.36], [4.29, 10.54, 1.88], [8.25, 3.7, 5.0], [10.12, 6.44, 6.15], [1.94, 1.66, 0.27], [7.22, 8.57, 5.61], [6.74, 7.79, 0.41], [4.3, 9.68, 9.17], [2.23, 3.92, 8.3], [5.92, 0.75, 4.67]], "Zr": [[8.13, 5.03, 8.47], [4.78, 6.25, 3.4], [1.49, 10.54, 3.41], [0.15, 1.97, 5.67], [3.3, 2.87, 3.46], [2.65, 6.07, 5.92], [3.97, 8.93, 5.54], [9.91, 9.24, 0.47], [5.24, 6.36, 8.28]]}}, "density": {"method": "The volume that VASP's r²SCAN+rVV10 gave after the learned potential's quench.", "known_error": "It was 4% from the measured density (root mean square) in 45 oxide glasses and dense films.", "g_per_cm3": 6.26}, "thermal_conductivity": {"method": "Calculated by the harmonic theory of Allen and Feldman, in r²SCAN+rVV10 without spin, by our plane-wave PAW DFT code. That relaxed the cell's atoms again at its volume, to 0.003 eV/Å, and found its force constants by perturbation theory, at 500 eV and Γ. They were interpolated to 4×4×4 wavevectors, with the long-ranged forces of the Born charges. A mode's diffusivity sums its couplings to the others by the heat flux, and we gave that sum's delta function a Gaussian's standard deviation of 1.1 meV, which is four spacings of the lower half of the modes. The modes have Bose–Einstein statistics, and the structure is frozen at every temperature. Anharmonicity, the long free paths of sound waves, any electrons' heat and a film's interfaces are left out.", "known_error": "It usually reads low, and it failed its check on films. For about 55 bulk oxide glasses at room temperature, it gave a median 0.8 of the measured value, and 0.65 to 1.1 for eight in ten. About a quarter of those were measured as diffusivities, which we multiplied by our own heat capacities. For 19 oxide and nitride films the median was 0.8 too, but that range was 0.5 to 1.6, and it predicted the changes between one laboratory's films no better than assuming none. In–Zn and In–Ga–Zn oxides read 0.45 to 0.75, and no oxide of Hf or Zr could be checked. Other temperatures are nearly unchecked, and the cold values can be much lower still, as Si₃N₄'s was at 100 K.", "at_300_k_w_per_m_k": 0.919, "along_x_y_and_z_at_300_k_w_per_m_k": [0.945, 0.861, 0.952], "by_temperature_w_per_m_k": {"100 K": 0.469, "150 K": 0.645, "200 K": 0.77, "250 K": 0.858, "300 K": 0.919, "400 K": 0.995, "500 K": 1.04, "600 K": 1.06}}, "dielectric_response": {"method": "Perturbation theory in r²SCAN+rVV10 by our DFT code, on a shifted 2×2×2 mesh, with the ions' part from the harmonic modes at Γ. One soft mode can dominate that part in a cell.", "known_error": "These weren't themselves checked against measurements. In 356 oxide cells both constants were a median 2% above those of a method in VASP, whose static constant erred by about 25% against measured oxides. That one was 1.6 to 1.8 times too high for five of nine films with much La or Zr, and only 0.4 to 0.6 of the four highest measured constants, those of Nb₂O₅, SrTa₂O₆, LaLuO₃ and a bismuth borate.", "electronic_dielectric_constant": 4.32, "static_dielectric_constant": 17.4, "mean_born_charges_e": {"Ga": 3.06, "In": 3.39, "O": -2.25, "Sn": 4.15, "Zr": 5.05}}, "notes_on_the_results": {"remarks": ["1 of the 6 melts showed Bragg peaks at first, and ended amorphous only when cooled again, faster."]}, "run_times": ["r²SCAN+rVV10 relaxation, perturbation theory with a field and Allen–Feldman sums in our DFT code (97 atoms): 528 s on 16 vCPUs (AMD EPYC)."]}